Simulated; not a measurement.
{"formula": "Nb2V2W", "space_group": "Cmcm", "property": "magnetic ground state among collinear orders", "method": {"name": "r²SCAN", "program": "dft", "known_error": "On metals of V to Ni other than oxides and halides in our tests, it told rightly whether a magnet has a net moment or is an antiferromagnet in 82 of 96, made strong magnets' net moments 14% too large on average, and gave moments to 13 of 22 that have no magnetic order. Its competing phases and elements may have used any of our builds. Put on one zero, their energies agreed within 0.13 meV per atom in nine of ten, but about one magnetic run in fifty ended in another state."}, "notes": ["The moments are spins alone, and a site's is that within a sphere whose radius is about 0.4 of its atom's shortest bond.", "A label such as V1 counts that element's sites, in the structure's order.", "The values with spin–orbit coupling rest on a further run, with no atom moved and the spins started along c. All the others leave it out.", "Plain r²SCAN's moments in the antiferromagnetic metals that we tested were about right where the measured ones are large, but 1 to 2 μB too high where those are about 2 μB or less. Plain r²SCAN also gives moments, small or large, to many metals that have no magnetic order."], "caution": "Some of these results are doubtful; see the notes after them.", "values": {"magnetic_order": "antiferromagnetic", "kind_of_order_is_decided_in_this_method": true, "net_moment_μB_per_formula_unit": 0.0, "site_moments_μB": {"V1": [0.75, -0.75]}, "with_spin_orbit": {"sizes_of_spin_moments_μB": {"V": {"from": 0.01, "to": 0.76}}}, "without_it_on_the_same_k_points": {"sizes_of_spin_moments_μB": {"V": {"from": 0.01, "to": 0.76}}}, "list_of_orders": [{"order": "the ground state's order (spins opposed in half of the V1–V1 pairs at 2.90 Å and half at 9.50 Å)", "energy_meV_per_magnetic_atom": -2.6}, {"order": "spins opposed in all of the V1–V1 pairs at 2.90 Å and half at 9.50 Å (0.6 μB on V)", "energy_meV_per_magnetic_atom": -1.4}, {"order": "no moments", "energy_meV_per_magnetic_atom": 0}]}, "structure": {"cell": {"a": 3.188, "b": 22.008, "c": 4.486}, "sites": [["Nb", "4c", 0, 0.1414, 0.25], ["Nb", "4c", 0, 0.752, 0.25], ["V", "4c", 0, 0.5425, 0.25], ["V", "4c", 0, 0.9553, 0.25], ["W", "4c", 0, 0.3592, 0.25]], "relaxed_in": "r²SCAN", "starting_structure": "a calculated one from the Alexandria database"}, "ground_state": {"method": "r²SCAN", "program": "dft", "energy_above_hull_meV_per_atom": 83}, "notes_on_the_results": {"notes": ["By their coarse meshes of k-points, the list's energies can be several meV off.", "Spins are opposed in half of the V1–V1 pairs at 2.92 Å and in all at 3.19 Å. The spins form (111) layers 1.1 to 1.5 Å apart, two up and two down. Only some starts reach its moments, and DFT often gives such a metal moments that the real one lacks, so this one's may not be real.", "This is the lowest state found from 11 collinear starts. The list's distances and energies, per magnetic atom, are from rougher runs with fewer k-points, on the structure relaxed from parallel spins. With the two compared states relaxed and with the full k-points, this state lies 8.6 meV per magnetic atom below the state without moments. The atoms that count as magnetic here are half of the V.", "In its magnetic order, a distortion shifts atoms by up to 0.01 Å, which is averaged out in the structure that is given."]}}